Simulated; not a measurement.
{"formula": "VCoRuRh", "space_group": "Pmmm", "property": "magnetocrystalline anisotropy and orbital moments", "method": {"name": "r²SCAN with spin–orbit coupling, in the projected form, by second variation, summed by tetrahedra", "program": "dft", "known_error": "On 20 ferromagnetic metals in our tests, given their measured structures and orders, it had the measured easy direction for 16 and the anisotropy constant within a factor of two for 10, but another order can reverse its sign. r²SCAN has no unique form for spins that can tilt. On 60 random magnets with small cells, in the DFT code but with smearing, older PAW data and coarser k-meshes, the spin–orbit part in its multicollinear form, which we trust less, differed from the projected form's by a median of 21%, and had the other sign for 6. In the projected form, second variation came within 10% of self-consistent runs for 56 of the 58 of those that had both."}, "notes": ["The anisotropy is for 0 K, and includes the dipolar energy. We haven't tested the orbital moments against measurements.", "The remaining notes are on the crystal's structure and ground state.", "r²SCAN puts the magnetic metals Cr, Fe and Co too low in energy beside many of their compounds, so one that has been made can seem unstable, most of all where that element is among its competing phases.", "r²SCAN can give a metal moments that are too large, or that the real one lacks, and can choose the wrong order."], "structure": {"cell": {"a": 3.545, "b": 3.793, "c": 3.779}, "sites": [["V", "1a", 0, 0, 0], ["Co", "1g", 0, 0.5, 0.5], ["Ru", "1f", 0.5, 0.5, 0], ["Rh", "1d", 0.5, 0, 0.5]], "relaxed_in": "r²SCAN", "starting_structure": "a calculated one from the Alexandria database"}, "values": {"anisotropy_constant_MJ_per_m3": 0.32, "anisotropy_energy_meV_per_magnetic_atom": 0.1, "easy_axis": "b", "hard_axis": "c", "direction_is_clear_of_the_k_point_error": true, "orbital_moments_μB": {"spins along b": {"Co": 0.066, "Ru": 0.007}, "spins along a": {"Co": 0.056, "Ru": 0.014}}}, "ground_state": {"method": "r²SCAN", "program": "dft", "energy_above_hull_meV_per_atom": 81, "magnetic_order": "antiferromagnetic"}, "notes_on_the_results": {"notes": ["In the calculated order, spins are parallel out to 3.54 Å, and opposed in half of the Co–Co pairs at 3.79 Å and in half at 5.19 Å. The real crystal's pattern can be another.", "Spin–orbit coupling is added to the collinear state by second variation. In r²SCAN the spin moments within atomic spheres are Co ±1.48, Ru ±0.27 μB.", "The easiest direction is b. Spins along a cost 0.100 meV per magnetic atom more, and along c, the hardest, 0.318. The barrier between the first two is K = 0.316 MJ/m³, to within about 0.045 from the k-points and how they are summed.", "In meV per magnetic atom, the energy along a less that along b is made of +0.129 from spin–orbit coupling in second variation with smearing, −0.004 from removing the smearing and −0.025 from the dipolar fields between the atoms (without a sample's shape). Half the change in each element's spin–orbit energy is V −0.001, Co +0.109, Ru −0.021, Rh +0.038. That splits what two elements cause together equally between them, and would add up to the first part if second order were exact.", "Orbital moments are means over a site's atoms, projected on orthogonalised (Löwdin) atomic orbitals, in second variation, and positive where parallel to the atom's spin.", "The dipolar part is summed over the spin density of the run without spin–orbit coupling. It leaves out each atom's field on itself, taking an atom to be all the points that lie nearest to it.", "In its projected form, r²SCAN sees the spin density only along the direction that is being tested, so a tilt of the spins away from that direction has no exchange field.", "The finest k-mesh has 3,920 points. The directions' energies are summed on it by tetrahedra, which have no smearing but converge more slowly with the k-mesh. The density, the spin and orbital moments and the elements' shares have a Gaussian smearing of 0.1 eV. The PAW data and the cutoff, of 561 eV, are the defaults of the DFT code."]}, "run_times": {"this_property": ["r²SCAN single point (8 atoms, 490 k-points, spin-polarised): 36 s on 4 vCPUs (Intel Xeon).", "NumPy and SciPy, dipolar sum over the spin density: 4 s on 4 vCPUs (Intel Xeon).", "r²SCAN single point with force-theorem magnetic anisotropy, continued from the converged state (8 atoms, 490 k-points, 3,920-point k-mesh for the non-self-consistent bands, spin-polarised): 6.1 min on 4 vCPUs (Intel Xeon).", "Together these used 27 vCPU-minutes."]}}